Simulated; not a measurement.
{"formula": "Zr6ZnGa", "space_group": "P4/mmm", "property": "orbital make-up of the electronic states", "method": {"name": "r²SCAN, with Löwdin's projections of the states", "program": "our DFT code", "known_error": "In our tests on 61 crystals, our DFT code and VASP agreed within 0.05 eV on a centre and 1 point on a share nine times in ten, but another choice of orbitals often changes a share by 10 to 60% of itself, and typically moves a centre by 0.1 eV, or by 0.3 for an early metal's d and 0.7 for a metal's p."}, "notes": ["Our DFT code projects the states on free atoms' orbitals, made orthogonal by Löwdin's method, and our own script averages over energy, so counts and shares are approximate.", "A shell's centre is the mean energy of the middle 80% of its filled states, over all its element's atoms, and its marks are the means around their 10% and 90% points. Its count includes its share of the bonds, so a formally empty shell has one too.", "In our tests against measurement (in arXiv:1505.05245 and arXiv:2007.11150), r²SCAN put the d states of Zn and Cd 1.6 to 3.2 eV too high.", "Energies are from the Fermi level, and states are counted down to −17 eV. A shell may have gaps between its marks, so its centre is a mean and needn't be a level. Weight in a distant band can pull a mark far out, and the centre too.", "Densities of states are of both spins, and are converged to about 5%, except beside narrow peaks and in dips. Those at the Fermi level are averaged over about 0.1 eV, so beside a steep edge they take in its tail.", "The rest of the states lies in shells that aren't named, such as most elements' outer s, or in no orbital, as between the atoms. Most metals' empty p shells aren't projected on, so their neighbours' counts and shares take in part of that weight."], "structure": {"cell": {"a": 4.345, "c": 8.681}, "sites": [["Zr", "1a", 0, 0, 0], ["Zr", "1b", 0, 0, 0.5], ["Zr", "4i", 0, 0.5, 0.2505], ["Zn", "1c", 0.5, 0.5, 0], ["Ga", "1d", 0.5, 0.5, 0.5]], "relaxed_in": "r²SCAN", "starting_structure": "a guess, made by putting other elements into a known structure and scaling its cell"}, "values": {"filled_shells": {"Zr 4d": {"electrons_per_atom": 3.2, "centre_eV": -1.43, "lower_mark_eV": -3.5, "upper_mark_eV": -0.3}, "Zn 3d": {"electrons_per_atom": 9.9, "centre_eV": -6.82, "lower_mark_eV": -6.9, "upper_mark_eV": -6.8}, "Ga 4s": {"electrons_per_atom": 1.2, "centre_eV": -6.73, "lower_mark_eV": -7.4, "upper_mark_eV": -4.8}, "Ga 4p": {"electrons_per_atom": 2.5, "centre_eV": -2.26, "lower_mark_eV": -3.7, "upper_mark_eV": -0.8}}, "states_at_the_fermi_level_per_eV_per_atom": 0.89, "mean_states_per_eV_per_atom_in_ranges_from_the_fermi_level": {"−1.5 to 0 eV": 1.05, "−0.3 to 0 eV": 0.79, "0 to 0.3 eV": 0.66, "0 to 1.5 eV": 0.92}, "shares_at_the_fermi_level_percent": {"Zr 4d": 87, "Ga 4p": 2, "the rest": 11}, "states_at_the_fermi_level_per_eV_per_atom_of_its_element": {"Zr 4d": 1.03, "Zn 3d": 0.018, "Ga 4s": 0.013, "Ga 4p": 0.15}}, "ground_state": {"method": "r²SCAN", "program": "our DFT code", "energy_above_hull_meV_per_atom": 35, "magnetic_order": "none"}, "notes_on_the_results": {"notes": ["Within 1.5 eV of the Fermi level the density of states, per eV and atom and averaged over about 0.1 eV, is highest (1.59) at +0.80 eV. It stays above half of that from +0.43 to +1.23 eV. Within 1.5 eV of the Fermi level it is lowest (0.30) at the upper end of that range."]}, "run_times": {"this_property": ["Our DFT code, r²SCAN single point with density of states (8 atoms, 256 k-points, 1,800-point k-mesh for the density of states): 23 s on 16 vCPUs (Intel Xeon)."]}}